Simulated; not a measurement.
{"title": "Ligand's substitution by a radical, on α-cristobalite SiO₂(101) with 4.9 single silanols per nm²: first BCl₃ binds at O–H and loses Cl as HCl; and in this step the radical OH replaces the grafted group's Cl, which leaves as a radical", "sort": "ligand's substitution by a radical", "process": "Steps of this sort occur in a plasma's half-cycle of atomic layer deposition. These molecules and this surface are one of many combinations that were calculated for comparison, and need not be a working process.", "equation": "O–BCl₂* + OH → O–BCl(OH)* + Cl", "notation": "A star marks what is bound to the surface. The atoms before a grafted atom count the surface's hydrogens that its ligands have taken, and it may be bonded to more.", "surface": "α-cristobalite SiO₂(101) with 4.9 single silanols per nm², carrying the product of O–H* + BCl₃ → O–BCl₂* + HCl. Its B atom is bonded to one O of the face's own", "molecules": ["BCl₃, boron trichloride", "OH, hydroxyl radical"], "series": [{"series": "on α-cristobalite SiO₂(101) with 4.9 single silanols per nm²: first MCl₃ binds at O–H and loses Cl as HCl; and in this step the radical OH replaces the grafted group's Cl, which leaves as a radical", "what_changes": "the central atom M", "here": "B"}, {"series": "on α-cristobalite SiO₂(101) with 4.9 single silanols per nm²: first BCl₃ binds at O–H and loses Cl as HCl; and in this step the radical R replaces the grafted group's Cl, which leaves as a radical", "what_changes": "the radical R", "here": "OH"}], "method": {"slab": "The slab was cut from the bulk crystal, with two sheets of tetrahedra. Its lowest layers are held at the bulk's places, and their cut bonds are capped with H. Its top was annealed with the learned potential PET-MAD-S 1.6, and r²SCAN+rVV10 then chose among several forms. The cell has r²SCAN+rVV10's own lattice constants. For this record DFT relaxed all but the 40 held atoms of the slab's 114 (BSi₃₂H₁₅O₆₄Cl₂), in a periodic cell of 12.86 by 12.86 Å at 99° (1.63 nm²) that is 22.5 Å high. Any DFT that went into making the slab beforehand, as for its lattice constants, was done in our DFT code, another plane-wave PAW code.", "dft": "Plane-wave PAW DFT in VASP 6.6.1, with a cutoff of 500 eV, the Γ point alone, Gaussian smearing of 0.01 eV and a dipole correction. Each gas is one molecule in a box, at the same cutoff. The PAW datasets are VASP's B_GW, Cl_h, H_GW, O_GW_new and Si, whose projectors are applied in real space on slabs. Structures were converged on r²SCAN+rVV10's own forces, to 0.03 eV/Å unless a doubt says otherwise, by our optimiser, in which a learned potential only chooses the next point, or for some of this step's minima by a preconditioned L-BFGS on DFT's forces alone. Each energy is then a single point from a fresh start, with its total moment held at a whole number. Where a closed shell on a slab had orbitals that polarise easily, or a narrow gap, a start with opposed moments was tried too, and a triplet if that won, if the gap was narrow or, in r²SCAN+rVV10, if one atom had filled and empty levels close together. A molecule with a small gap was tried at other total moments. Other methods began from r²SCAN+rVV10's moments, and on a slab kept an open shell's total. The lowest state is given, and that search can miss a lower one. The values in HSE06-D3(BJ), rev-vdW-DF2 and RPBE are such single points on r²SCAN+rVV10's structures, and not those methods' own minima or saddles. RPBE has no dispersion term, so can put a state that dispersion binds, as it does a large adsorbed molecule, far too high. The values on a finer k-mesh are single points on the same structures. Short launches in RPBE start each run, seed its spins, and print the charges of r²SCAN+rVV10's orbitals, which they then hold still. Their energies and forces, of which VASP can warn, aren't used.", "search": "Paths were searched with the potential PET-MAD (PET-MAD-S 1.6, learned from r²SCAN without spin), with D3(BJ) added. From 2 choices of reacting atoms it relaxed 224 poses with the bonds half made, tried to climb from 34 of them to saddles, and drove the bonds from 20 other starts, and found 22 paths, repeats included. One of the lowest paths was then tried in DFT. A lower path, or another reaction altogether, may exist. Any barrier between the gas and the path's start wasn't searched for in DFT.", "zero_point_terms": "They are harmonic, from the vibrations of 6 atoms at and around the reacting bonds, with all the others held. Each is for r²SCAN+rVV10's own states, and needn't suit a method whose value is between others. DFT's are from central differences of 0.03 Å, which soften the turning of an X–H, so that a free H₂'s or HF's reads up to about 200i cm⁻¹. "}, "known_errors": ["This sort of step hasn't been checked against measurements. Where 17 of our saddles' energies from the gas were set against experiments, mostly for small molecules on silicon and metals, r²SCAN+rVV10 was off by 0.38 eV on average (70% of their mean size), and too low in 16. On the same structures the error was 0.30 eV (55%) in rev-vdW-DF2, 0.28 eV (51%) in RPBE. These checks, and any counts of repeated searches, are from calculations in our DFT code, another code. On our DFT code's structures for 81 cases, VASP's barriers and energies differed from that code's by a mean 0.016 eV in r²SCAN+rVV10 (1.4% of their mean size), by 0.009 eV or less in HSE06-D3(BJ) and RPBE (under 1%), and by 0.031 eV in rev-vdW-DF2 (3%). In the 38 quickest of 64 cases that were repeated whole, r²SCAN+rVV10's values differed by a median 0.013 eV (1%). But three of those searches ended with another path or site, and had values up to fourfold, or 1.5 eV, apart.", "In 97 random steps of this kind, searched with one potential, a second search with twice the tries found a path more than 0.1 eV lower, or one with no barrier, in 16, where barriers averaged 0.9 eV. Three slower ones hadn't ended, and neither search can find a mechanism that wasn't among its routes.", "In our DFT code, a finer k-mesh moved barriers and reaction energies by under 0.01 eV on average (under 1%), and by 0.17 eV at most.", "Energies are electronic ones, extrapolated to no smearing, with no zero-point, thermal or entropy terms and no spin–orbit coupling. They hold for this slab and coverage, and the slab's size wasn't varied for this case."], "doubts": ["Some of these results are doubtful; see the notes after them."], "reacting_bonds": {"site_and_mechanism": "at the grafted B", "bonds_to_form": ["B112–O115"], "bonds_to_break": ["B112–Cl113"]}, "outcome": "No barrier was found along this path. DFT followed it downhill to the reacted state. It starts 0.06 eV above the reactants apart, with the gas's nearest atom 3.6 Å from one of the surface's. The gas can also stay whole, as the adsorbed complex, and the barrier from that is unknown. The path's largest rise is from the path's end to the products apart.", "values": [{"quantity": "barrier from the path's start to its end", "definition": "No saddle was found, in r²SCAN+rVV10. The other methods didn't test that.", "eV": {"r²SCAN+rVV10": 0.0}}, {"quantity": "largest rise", "definition": "Each method's own largest rise from one state to a later one, between the reactants and the products, among the states that it calculated, but for the adsorbed complex. In r²SCAN+rVV10 it's from the path's end to the products apart.", "eV": {"r²SCAN+rVV10": 0.32, "HSE06-D3(BJ)": 0.23, "rev-vdW-DF2": 0.41, "RPBE": 0.17, "r²SCAN+rVV10 on a finer k-mesh": 0.32}, "agreement": "The slab's 3 methods with dispersion span 0.18 eV, or 56% of r²SCAN+rVV10's value.", "zero_point_term_to_add_eV": {"r²SCAN+rVV10": -0.01}}, {"quantity": "adsorption energy, with the surface already a radical", "definition": "The energy of the adsorbed complex less that of the reactants apart. In that state the surface already has unpaired spins, so the gas isn't merely adsorbed. Only places near the reacting sites were searched.", "eV": {"r²SCAN+rVV10": -1.48, "HSE06-D3(BJ)": -1.37, "rev-vdW-DF2": -1.7, "RPBE": -1.29, "r²SCAN+rVV10 on a finer k-mesh": -1.48}, "agreement": "The slab's 3 methods with dispersion agree on the sign, and span 0.33 eV, or 22% of r²SCAN+rVV10's value. RPBE, without dispersion, has the same sign as r²SCAN+rVV10.", "zero_point_term_to_add_eV": {"r²SCAN+rVV10": 0.15}}, {"quantity": "reaction energy", "definition": "The energy of the products apart less that of the reactants apart. It's negative where the step releases energy. The surface after was relaxed from this path's end, and may not be in its lowest form.", "eV": {"r²SCAN+rVV10": -1.04, "HSE06-D3(BJ)": -1.06, "rev-vdW-DF2": -1.11, "RPBE": -1.16, "r²SCAN+rVV10 on a finer k-mesh": -1.04}, "agreement": "The slab's 3 methods with dispersion agree on the sign, and span 0.07 eV, or 7% of r²SCAN+rVV10's value. RPBE, without dispersion, has the same sign as r²SCAN+rVV10.", "zero_point_term_to_add_eV": {"r²SCAN+rVV10": 0.15}}, {"quantity": "reaction energy to the lowest product found", "definition": "The same equation's energy, to the lowest product of a separate search over sites and conformers, which a learned potential proposed and DFT relaxed. No path to that product was calculated. This case's series take this value. Its route or site, before it relaxed: at the grafted B. In it B112 is bonded to O98, O115 and Cl114; O115 is bonded to H116 and B112.", "eV": {"r²SCAN+rVV10": -1.33, "HSE06-D3(BJ)": -1.32, "rev-vdW-DF2": -1.4, "RPBE": -1.24, "r²SCAN+rVV10 on a finer k-mesh": -1.33}, "agreement": "The slab's 3 methods with dispersion agree on the sign, and span 0.08 eV, or 6% of r²SCAN+rVV10's value. RPBE, without dispersion, has the same sign as r²SCAN+rVV10."}, {"quantity": "reaction energy before anything leaves", "definition": "The energy of the path's end less that of the reactants apart.", "eV": {"r²SCAN+rVV10": -1.36, "HSE06-D3(BJ)": -1.29, "rev-vdW-DF2": -1.53, "RPBE": -1.33, "r²SCAN+rVV10 on a finer k-mesh": -1.36}, "agreement": "The slab's 3 methods with dispersion agree on the sign, and span 0.24 eV, or 18% of r²SCAN+rVV10's value. RPBE, without dispersion, has the same sign as r²SCAN+rVV10.", "zero_point_term_to_add_eV": {"r²SCAN+rVV10": 0.16}}, {"quantity": "desorption energy of what leaves", "definition": "The energy of the products apart less that of the path's end. It includes the surface's relaxation afterwards, and no barrier to it was searched for.", "eV": {"r²SCAN+rVV10": 0.32, "HSE06-D3(BJ)": 0.23, "rev-vdW-DF2": 0.41, "RPBE": 0.17, "r²SCAN+rVV10 on a finer k-mesh": 0.32}, "agreement": "The slab's 3 methods with dispersion agree on the sign, and span 0.18 eV, or 56% of r²SCAN+rVV10's value. RPBE, without dispersion, has the same sign as r²SCAN+rVV10.", "zero_point_term_to_add_eV": {"r²SCAN+rVV10": -0.01}}], "notes": ["DFT's first path had no barrier, and ended on the surface, before anything left, at -1.36 eV from the reactants apart in r²SCAN+rVV10. It then tried the proposed paths whose products the potential put lower. That gave a path whose saddles and end reach -1.00 eV, and whose last energy, with any further reactions, is -1.25 eV. It was less sound or not clearly better, so this record gives the first. The first's last energy is -1.04 eV.", "HSE06-D3(BJ)'s exact exchange is on VASP's coarser grid (PRECFOCK = Fast). "], "states": {"about": "All of these are r²SCAN+rVV10's, unless a key names another method. An atom's number is its place in the cell, and a bonded neighbour is any atom within about 1.3 times the sum of the covalent radii, which at a saddle can be a mere contact. Energies count from the surface before the step, with any arriving gas far away. Stiff vibrations are the harmonic ones above 1300 cm⁻¹, of the atoms around the reacting bonds alone. An atom's moment is that within its Voronoi cell. A slab's gap and edges are those of the whole thin slab at its k-points, surface states and underside included, so they aren't the material's own. Where a molecule has no bound empty level, its LUMO is a state of its box. The dipole is the whole cell's, and is positive where its positive end is on top. Bader's charges are from VASP's smooth valence density, in basins that critic2 found, and in tests lay up to 0.23 e from those of our DFT code (about 6% of Si's, and 10% of H's). ", "in_order": [{"state": "the surface before the step", "is": "a minimum", "lengths_Å": {"B112–Cl113": 1.77}, "stiff_vibrations_per_cm": [1372], "bonded_neighbours_Å": {"B112": "O98 1.33, Cl114 1.75, Cl113 1.77", "Cl113": "B112 1.77"}, "bader_charges_e": {"B112": 2.2, "Cl113": -0.69}, "gap_eV": {"r²SCAN+rVV10": 6.6, "HSE06-D3(BJ)": 7.48}, "band_edges_from_the_vacuum_eV": {"r²SCAN+rVV10": {"highest_filled": -8.25, "lowest_empty": -1.65}, "HSE06-D3(BJ)": {"highest_filled": -8.95, "lowest_empty": -1.47}}, "dipole_e_Å": -0.2}, {"state": "the arriving gas", "is": "a molecule of HO", "stiff_vibrations_per_cm": [3693], "bonded_neighbours_Å": {"O115": "H116 0.97"}, "bader_charges_e": {"O115": -0.61}, "moments_muB": {"molecule": 1.0, "O115": 0.95}, "homo_lumo_gap_eV": {"r²SCAN+rVV10": 2.33, "HSE06-D3(BJ)": 4.09}}, {"state": "the adsorbed complex", "is": "a minimum off the path, the lowest that was found with the gas whole, which may lie at another site", "energy_eV": -1.48, "lengths_Å": {"O115–B112": 1.39, "H116–B112": 1.98}, "stiff_vibrations_per_cm": [1404, 3818], "bonded_neighbours_Å": {"B112": "O98 1.34, O115 1.39, Cl114 1.97, Cl113 2.04", "O115": "H116 0.96, B112 1.39", "H116": "O115 0.96"}, "bader_charges_e": {"B112": 2.25, "O115": -1.45, "H116": 0.67, "sum over the atoms from the gas": -0.78}, "moments_muB": {"cell": 1.0, "Cl113": 0.52, "Cl114": 0.47}, "gap_eV": {"r²SCAN+rVV10": 1.12, "HSE06-D3(BJ)": 2.43}, "dipole_e_Å": 0.27}, {"state": "the path's start", "is": "no minimum, but the point from which DFT's free relaxation began, as the potential's search placed it", "energy_eV": 0.06, "lengths_Å": {"B112–O115": 3.77, "B112–Cl113": 1.76}}, {"state": "the path's end", "is": "a minimum", "energy_eV": -1.36, "lengths_Å": {"B112–O115": 1.38, "B112–Cl113": 3.02}, "stiff_vibrations_per_cm": [1442, 3766], "bonded_neighbours_Å": {"B112": "O98 1.33, O115 1.38, Cl114 1.77", "Cl113": "none", "O115": "H116 0.97, B112 1.38"}, "bader_charges_e": {"B112": 2.3, "Cl113": -0.13, "O115": -1.32}, "moments_muB": {"cell": 1.0, "Cl113": 0.79, "O115": 0.19}, "gap_eV": {"r²SCAN+rVV10": 0.89, "HSE06-D3(BJ)": 2.2}, "dipole_e_Å": 0.19}, {"state": "the surface after the step", "is": "a minimum", "lengths_Å": {"B112–O115": 1.36}, "stiff_vibrations_per_cm": [1498, 3810], "bonded_neighbours_Å": {"B112": "O98 1.33, O115 1.36, Cl114 1.80", "O115": "H116 0.96, B112 1.36"}, "bader_charges_e": {"B112": 2.3, "O115": -1.43}, "gap_eV": {"r²SCAN+rVV10": 6.49, "HSE06-D3(BJ)": 7.44}, "band_edges_from_the_vacuum_eV": {"r²SCAN+rVV10": {"highest_filled": -7.82, "lowest_empty": -1.33}, "HSE06-D3(BJ)": {"highest_filled": -8.75, "lowest_empty": -1.3}}, "dipole_e_Å": 0.21}, {"state": "the leaving gas", "is": "an atom of Cl", "bonded_neighbours_Å": {"Cl113": "none"}, "bader_charges_e": {"Cl113": 0.0}, "moments_muB": {"molecule": 1.0, "Cl113": 1.0}}]}, "structures": {"about": "Positions in Å of the reacting groups and the atoms that hold them, with the vacuum along +z. The slab is periodic in its plane, so two bonded atoms may be printed a cell apart. The minima and saddles are r²SCAN+rVV10's.", "the path's start": "O98 1.49 11.18 13.84; B112 1.13 11.70 15.00; Cl113 -0.57 11.88 15.46; Cl114 2.36 12.17 16.17; O115 0.62 9.71 18.16; H116 0.34 9.94 19.06", "the path's end": "O98 1.42 11.16 13.84; B112 1.07 10.90 15.09; Cl113 -0.87 12.95 16.18; Cl114 2.27 10.87 16.38; O115 -0.26 10.65 15.40; H116 -0.40 10.37 16.31"}, "notes_on_the_results": {"doubts": ["In the adsorbed complex the surface's own atoms have moments of 1.0 μB in all, where they had almost none. So an electron has already passed, or a bond has opened, and any value that counts from that state isn't from the unreacted gas."]}, "run_times": ["search for the lowest product with the learned potential PET-MAD and D3(BJ), 2 runs (116 atoms): 530 to 658 s each on 16 vCPUs (AMD EPYC).", "first guesses at the step's saddles with the learned potential PET-MAD and D3(BJ) (116 atoms): 339 s on 16 vCPUs (AMD EPYC).", "relaxations with a learned potential, and not DFT (114 atoms): 43 s on one shared H100.", "checks of the proposed structures with the learned potential PET-MAD and D3(BJ) (116 atoms): 54 s on 8 vCPUs (AMD EPYC).", "search for the step's paths with the learned potential PET-MAD and D3(BJ) (116 atoms): 4,198 s on 16 vCPUs (AMD EPYC).", "single points of a molecule or a capped cluster in HSE06-D3(BJ), ωB97M-V, r²SCAN+rVV10, in a triple-zeta basis, in PySCF, 3 runs (1 to 5 atoms): 10 to 33 s each on 8 vCPUs (AMD EPYC, Intel Xeon).", "CCSD(T) of a molecule or a capped cluster in a triple-zeta basis, with MP2 in a quadruple-zeta one, in PySCF, 3 runs (1 to 5 atoms): 10 to 24 s each on 8 vCPUs (AMD EPYC, Intel Xeon)."]}